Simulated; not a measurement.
{"material": "amorphous Sb₃₃Ge₁₄Te₅₃", "family": "selector and phase-change alloys", "design": {"base": "Te", "second": "Sb", "second_percent": 33, "third": "Ge", "third_percent": 14, "fourth": null, "fourth_percent": 0}, "nominal_atomic_percent": {"Ge": 14.0, "Sb": 33.0, "Te": 53.0}, "method": "One cell of this glass, which learned potentials quenched from the melt and DFT then relaxed. One cell's values scatter about the glass's. The melts were cooled under a load, which was chosen to bring six trial glasses near their measured densities. So fast a quench leaves more disorder than a real glass has, and the composition may really crystallise or unmix. VASP then calculated the cells in r²SCAN+rVV10 at one k-point, without spin. A learned potential proposes how the ions follow a strain or a field, and directions in which it slides are pinned. That can leave one cell's modulus a fifth too high. The moduli are Voigt's averages, an upper bound. Neighbours are counted within 0.4 Å of the sum of their covalent radii but not across four-membered rings, and their means are over the atoms. The mean bond length averages each kind of bond's median. The formation energy is from the elements' crystals and molecules, with no correction. The electrons' responses are plain r²SCAN's. The spectrum is of independent electrons on a finer mesh, with the empty bands raised by HSE06's shift. Tauc's line is fitted where α is 100,000 to 400,000 per cm. The index is at 1550 nm, from that spectrum alone. The index leaves out the defects' absorption, below the Tauc gap or under 0.25 eV in r²SCAN. A nearly gapless cell's index can be a fifth from the others'.", "check_against_measurements": {"summary": "Against measurements on chalcogenide films and glasses, this method's mean error, and its root-mean-square error in a change, were: density 3% low and 4% (32 cases, and 1 with no value); Young's modulus 14% low and 20% (32 cases); index 7% high and 11% (18 cases); dielectric constant κ 4% high and 24% (8 cases, and 2 with no value); Tauc gap 22% low and 29% (27 cases). Over amorphous materials of all sorts, they were 1% high and 2% for 50 bond lengths, and 1% high and 13% for 53 coordination numbers. Between like materials the Tauc gap did no better than predicting no change. There were too few cases to judge dielectric constant κ. No formation energy or thermal conductivity was compared.", "properties": {"density": {"bar": "met", "least_change_taken_as_resolved": "10%"}, "Young's modulus": {"bar": "missed, with an error in a change of 20%, against a bar of 13% and 44% for predicting no change", "least_change_taken_as_resolved": "22%"}, "refractive index": {"bar": "missed, with an error in a change of 11%, against a bar of 3.5% and 22% for predicting no change", "least_change_taken_as_resolved": "13%"}, "mean bond length": {"bar": "missed, with an error in a change of 2.7% among films, against a bar of 2% and 22% for predicting no change", "least_change_taken_as_resolved": "4%"}, "mean coordination number": {"bar": "missed, with an error in a change of 13% (15% among films), against a bar of 10% and 69% for predicting no change", "least_change_taken_as_resolved": "17%"}}, "failed": {"Tauc gap, between like materials": "an error in a change of 29%, against a bar of 9% and 24% for predicting no change"}}, "atoms_in_the_cell": {"Ge": 14, "Sb": 32, "Te": 52}, "density_g_per_cm3": 5.81, "youngs_modulus_gpa": 23.338, "mean_coordination": 2.714, "mean_bond_length_angstrom": 2.843, "formation_energy_ev_per_atom": 0.034, "refractive_index": 5.025, "tauc_gap_ev": 0.535, "bulk_modulus_gpa": 18.9, "shear_modulus_gpa": 9.017, "hse06_gap_between_levels_at_gamma_ev": 0.685, "failures": ["It gave no response to a field. Its Born charges missed their sum rule by over 0.1 e an atom, as a stalled run's can, and it is left out."], "structure_from_the_learned_potential": {"cubic_cell_side_angstrom": 14.695, "positions_angstrom": {"Ge": [[13.626, 6.694, 4.075], [13.847, 12.796, 3.445], [10.106, 12.203, 2.794], [11.723, 10.01, 8.052], [14.253, 2.67, 1.603], [4.857, 13.114, 5.864], [6.684, 7.947, 0.576], [10.738, 6.661, 6.069], [1.224, 5.647, 13.773], [1.609, 14.128, 0.81], [13.031, 6.852, 1.595], [10.254, 14.383, 5.978], [8.542, 7.09, 12.149], [13.873, 12.263, 8.708]], "Sb": [[2.514, 4.562, 4.044], [10.727, 14.328, 10.991], [5.733, 3.472, 1.755], [9.038, 3.318, 12.592], [1.617, 12.429, 12.161], [13.811, 7.698, 11.326], [4.365, 10.538, 14.238], [6.232, 14.625, 4.007], [13.668, 1.376, 7.299], [6.617, 0.37, 11.182], [7.925, 4.304, 5.033], [7.876, 0.855, 7.326], [3.462, 9.706, 7.675], [2.137, 13.144, 5.976], [10.87, 8.482, 1.284], [1.059, 4.074, 9.949], [8.24, 4.612, 8.806], [2.115, 1.36, 10.398], [11.673, 10.126, 3.561], [0.19, 10.118, 3.557], [2.735, 9.704, 11.951], [3.727, 5.85, 9.309], [7.671, 11.652, 9.111], [4.627, 8.847, 3.69], [10.85, 10.386, 12.088], [11.539, 13.119, 14.414], [8.925, 1.695, 9.996], [0.032, 7.111, 6.949], [5.008, 3.664, 12.799], [11.21, 3.651, 3.367], [1.885, 1.24, 7.329], [4.177, 0.183, 0.4]], "Te": [[10.295, 3.267, 6.321], [6.459, 5.946, 10.571], [7.99, 5.751, 14.592], [6.922, 9.491, 13.206], [12.727, 10.592, 0.449], [12.909, 13.074, 5.868], [3.942, 1.721, 3.199], [11.285, 7.727, 12.953], [1.48, 7.876, 9.347], [10.003, 6.199, 3.435], [0.212, 7.892, 14.64], [1.913, 4.049, 1.09], [1.409, 11.572, 0.237], [5.593, 12.817, 1.924], [2.588, 2.224, 13.219], [10.256, 5.317, 10.702], [8.11, 12.641, 11.784], [11.773, 14.262, 2.366], [13.534, 0.115, 9.861], [13.881, 4.04, 4.378], [7.354, 9.149, 2.817], [13.326, 3.88, 8.594], [5.605, 14.019, 8.257], [1.576, 7.27, 3.972], [8.508, 12.661, 4.775], [9.482, 9.313, 9.772], [8.197, 6.809, 7.002], [4.686, 2.741, 10.099], [6.042, 2.838, 6.61], [14.07, 4.604, 12.198], [12.317, 4.492, 0.573], [10.146, 9.4, 5.877], [14.466, 9.894, 6.375], [1.012, 14.686, 3.313], [8.924, 12.304, 0.493], [5.251, 5.497, 3.719], [4.91, 9.842, 10.132], [2.866, 11.204, 3.487], [4.502, 7.158, 6.875], [3.418, 6.258, 12.473], [10.184, 12.861, 8.271], [14.436, 0.606, 14.11], [5.804, 10.655, 6.171], [8.18, 2.408, 2.678], [7.009, 1.365, 13.778], [13.559, 10.756, 11.194], [11.151, 1.567, 13.224], [4.321, 13.224, 12.659], [2.485, 4.034, 6.94], [4.04, 7.872, 0.971], [12.4, 7.352, 8.714], [1.944, 12.518, 8.824]]}}, "structure_relaxed_by_dft": {"cubic_cell_side_angstrom": 14.889, "positions_angstrom": {"Ge": [[13.761, 6.644, 4.184], [14.054, 12.905, 3.485], [10.06, 12.287, 2.906], [11.654, 10.154, 8.1], [14.58, 2.55, 1.498], [4.797, 13.39, 5.927], [6.669, 8.176, 0.611], [11.136, 5.604, 6.655], [1.239, 5.808, 14.049], [1.709, 14.408, 0.71], [13.207, 6.981, 1.69], [9.791, 14.618, 5.932], [8.46, 7.19, 12.452], [14.054, 12.405, 8.426]], "Sb": [[2.991, 4.656, 3.881], [11.132, 14.508, 11.118], [6.045, 3.565, 1.577], [9.456, 3.167, 13.005], [1.674, 12.643, 12.271], [13.915, 8.0, 11.447], [4.329, 10.689, 14.341], [6.274, 14.717, 3.987], [13.962, 1.625, 7.408], [6.924, 0.456, 11.229], [8.111, 4.154, 5.037], [7.877, 0.922, 7.599], [3.353, 9.656, 7.685], [2.07, 13.674, 5.98], [11.04, 8.699, 1.487], [1.139, 4.111, 10.393], [7.912, 4.67, 9.374], [2.206, 1.363, 10.784], [11.688, 10.282, 3.851], [0.252, 9.785, 3.665], [2.66, 9.882, 12.043], [3.741, 5.688, 8.793], [8.037, 11.897, 9.19], [4.587, 9.109, 3.725], [11.007, 10.523, 12.428], [11.7, 13.389, 14.865], [9.363, 1.85, 10.365], [14.643, 7.132, 7.102], [5.088, 3.967, 12.721], [11.581, 3.557, 3.253], [2.004, 1.329, 7.664], [4.337, 0.151, 0.304]], "Te": [[10.447, 2.936, 6.314], [6.335, 6.586, 10.715], [8.011, 5.992, 0.072], [6.91, 9.703, 13.396], [12.8, 10.719, 0.481], [13.369, 13.602, 5.989], [4.061, 1.931, 3.083], [11.505, 7.786, 13.06], [1.557, 7.578, 9.346], [10.651, 6.127, 3.939], [0.241, 8.036, 0.107], [2.036, 4.106, 1.057], [1.305, 11.865, 0.085], [5.413, 12.9, 1.98], [2.818, 2.362, 13.45], [10.107, 5.43, 11.056], [8.259, 12.878, 11.841], [11.814, 14.348, 2.741], [13.772, 0.028, 9.815], [14.182, 4.009, 4.417], [7.324, 9.43, 2.827], [13.616, 3.993, 8.972], [5.614, 14.199, 8.315], [1.649, 7.324, 4.369], [8.271, 12.665, 4.802], [9.589, 9.566, 10.027], [8.609, 6.448, 7.279], [4.695, 2.724, 10.151], [6.077, 2.749, 6.431], [14.289, 4.649, 12.533], [12.51, 4.619, 0.643], [10.062, 9.338, 5.984], [14.513, 9.925, 6.463], [0.869, 0.149, 3.127], [9.004, 12.698, 0.55], [5.659, 5.673, 3.5], [4.716, 10.176, 10.144], [2.645, 11.305, 3.421], [4.959, 7.371, 6.866], [3.349, 6.346, 12.571], [10.409, 13.182, 8.208], [14.783, 0.739, 14.167], [5.605, 10.87, 6.199], [8.417, 2.419, 2.579], [7.118, 1.445, 13.851], [13.6, 10.897, 11.318], [11.701, 1.483, 13.347], [4.421, 13.367, 12.779], [2.347, 4.069, 6.759], [4.04, 8.018, 0.969], [12.421, 7.564, 8.947], [1.929, 12.591, 8.603]]}}, "run_times": ["melt and quench on a learned NEP in LAMMPS, and an anneal on PET-MAD-S 1.6, 6 runs (98 to 102 atoms): 602 to 907 s each on 4 vCPUs (Intel Xeon).", "r²SCAN+rVV10 relaxation in VASP, 5 runs (98 to 102 atoms): 674 to 1,070 s each on 16 vCPUs (AMD EPYC, Intel Xeon).", "r²SCAN response to a field in VASP, 2 runs (98 to 102 atoms): 2,096 to 3,749 s each on 16 vCPUs (AMD EPYC, Intel Xeon).", "r²SCAN+rVV10 elastic constants in VASP, 5 runs (98 to 102 atoms): 752 to 1,951 s each on 16 vCPUs (AMD EPYC, Intel Xeon).", "HSE06 levels in VASP, 3 runs (98 to 102 atoms): 157 to 206 s each on 16 vCPUs (Intel Xeon).", "r²SCAN optical spectrum in VASP, 3 runs (98 to 102 atoms): 474 to 526 s each on 16 vCPUs (Intel Xeon).", "r²SCAN response to a field in VASP, with no result: 54 s on 16 vCPUs (Intel Xeon).", "r²SCAN+rVV10 force constants in VASP (102 atoms): 922 s on 16 vCPUs (AMD EPYC)."]}